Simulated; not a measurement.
{"formula": "MgTiSiO5", "space_group": "Cc", "property": "band gap", "method": {"name": "HSE06, without phonons or spin–orbit coupling, but for the values that name the coupling", "program": "dft"}, "notes": ["HSE06's band edges were sought on its k-mesh, at points where the ground state's bands lie at or near their edges, and where its own levels pointed to a narrower gap. So a place that symmetry doesn't fix is usually taken from those bands, and is only rough.", "Coordinates of k are in the reciprocal axes of the conventional cell."], "caution": "The crystal's structure or ground state is in some doubt; see the notes after the results.", "structure": {"cell": {"a": 6.817, "b": 8.139, "c": 7.076, "beta": 115.12}, "sites": [["Mg", "4a", 0, 0.1771, 0], ["Ti", "4a", 0.0668, 0.5108, 0.3018], ["Si", "4a", 0.0835, 0.1583, 0.5641], ["O", "4a", 0.0221, 0.2549, 0.7336], ["O", "4a", 0.0647, 0.4149, 0.0656], ["O", "4a", 0.1728, 0.2883, 0.4447], ["O", "4a", 0.2486, 0.0078, 0.681], ["O", "4a", 0.3795, 0.447, 0.901]], "relaxed_in": "r²SCAN", "starting_structure": "a calculated one from the Alexandria database"}, "values": {"band_gap_eV": 4.73, "gap_type": "indirect", "valence_top_at": "near k = (0.31, 0.06, −0.01)", "conduction_bottom_at": "Γ", "least_direct_gap_eV": 4.77, "least_direct_gap_at": "near k = (0.19, 0, 0.05)", "band_gap_with_spin_orbit_eV": 4.73}, "ground_state": {"method": "r²SCAN", "program": "dft", "energy_above_hull_meV_per_atom": 62, "band_gap_eV": 3.45, "magnetic_order": "none"}, "notes_on_the_results": {"notes": ["Spin–orbit coupling doesn't change the gap in r²SCAN on this structure, and so is taken not to change HSE06's.", "The remaining notes are on the crystal's structure and ground state.", "The crystal's relaxation moved far from the starting structure."], "on_the_method": {"known_error": "In our tests on 35 oxides of early transition metals to which it gave over 4 eV, HSE06's gap was always wider than the measured one, mostly an edge of absorption, by 1.0 eV on average."}}, "run_times": {"this_property": ["HSE06 single point with band energies (16 atoms, 45 k-points, bands at 9 k-points): 28 s on 16 vCPUs (AMD EPYC).", "r²SCAN+SOC single point with band energies (16 atoms, 63 k-points, with a search for the band edges over many further k-points): 41 s on 16 vCPUs (AMD EPYC).", "Together these used 18 vCPU-minutes.", "Of these, the runs added for a study of the band edges with spin–orbit coupling (methods run: r²SCAN+SOC) used 11 vCPU-minutes.", "A calculation may also rest on runs that weren't added for it."]}}